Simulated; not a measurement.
{"formula": "TlRuCl6", "space_group": "R-3m", "property": "magnetic ground state among collinear orders", "method": {"name": "r²SCAN+rVV10", "program": "dft", "known_error": "On insulators without a U in our tests, it told rightly whether a magnet has a net moment or is an antiferromagnet in 124 of 135, missed measured ordered moments by 0.4 μB on average, and gave an order to 9 of 22 that really have none. Its competing phases and elements may have used any of our builds. Put on one zero, their energies agreed within 0.13 meV per atom in nine of ten, but about one magnetic run in fifty ended in another state."}, "notes": ["The moments are spins alone, and a site's is that within a sphere whose radius is about 0.4 of its atom's shortest bond. That holds only a third to three quarters of a 4d or 5d ion's spin.", "The values with spin–orbit coupling rest on a further run, with no atom moved and the spins started along c. All the others leave it out.", "Without a U, the gap in r²SCAN+rVV10 of a compound with moments on an open d shell can be several times too narrow.", "The magnetic orders were compared without spin–orbit coupling, which is strong on Ru, and can change which is lowest."], "caution": "Some of these results are doubtful; see the notes after them.", "values": {"magnetic_order": "antiferromagnetic", "kind_of_order_is_decided_in_this_method": true, "net_moment_μB_per_formula_unit": 0.0, "site_moments_μB": {"Ru": [1.69, -1.69], "Cl": [0.09, -0.09]}, "with_spin_orbit": {"sizes_of_spin_moments_μB": {"Ru": 1.69}}, "without_it_on_the_same_k_points": {"sizes_of_spin_moments_μB": {"Ru": 1.69}}, "list_of_orders": [{"order": "the ground state's order (spins opposed in all of the Ru–Ru pairs at 6.02 Å)", "energy_meV_per_magnetic_atom": -46}, {"order": "spins opposed in 2/3 of the Ru–Ru pairs at 6.02 Å", "energy_meV_per_magnetic_atom": -27}, {"order": "spins opposed in 1/3 of the Ru–Ru pairs at 6.02 Å", "energy_meV_per_magnetic_atom": -24}, {"order": "parallel spins", "energy_meV_per_magnetic_atom": 0}]}, "structure": {"cell": {"a": 9.279, "c": 8.154}, "sites": [["Tl", "3a", 0, 0, 0], ["Ru", "3b", 0, 0, 0.5], ["Cl", "18h", 0.1162, 0.8838, 0.6645]], "relaxed_in": "r²SCAN+rVV10", "starting_structure": "a calculated one, made by putting other elements into a structure from the Materials Project or the Crystallography Open Database and relaxing it with the learned potential PET-OMat"}, "ground_state": {"method": "r²SCAN+rVV10", "program": "dft", "energy_above_hull_meV_per_atom": 38}, "notes_on_the_results": {"notes": ["By their coarse meshes of k-points, the list's energies can be several meV off.", "The crystal's strongest bonds, judged by their lengths, formed chains before its relaxation, and now form a three-dimensional network.", "Spins are opposed in all of the Ru–Ru pairs at 6.01 Å and in none at 7.63 Å. The spins form alternating (001) layers, 2.7 Å apart. With its spins parallel, the net moment is 3.00 μB per formula unit, which counts the spin outside the spheres too.", "This is the lowest state found from eight collinear starts. The list's distances and energies, per Ru, are from rougher runs with fewer k-points, on the structure relaxed from parallel spins. With the two compared states relaxed and with the full k-points, this state lies 46 meV per Ru below parallel spins. The list leaves out the state without moments, which lies at +723."]}}